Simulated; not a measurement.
{"formula": "Cs2KAg3As2", "space_group": "R-3m", "property": "spin–orbit splittings at the band edges", "method": {"name": "r²SCAN with spin–orbit coupling", "program": "dft", "known_error": "In our tests on 11 semiconductors with no atom heavier than tellurium, r²SCAN's split-off energies were typically 5% under the measured ones (in Carrier and Wei, arXiv:cond-mat/0403409), while its gaps are usually too narrow, and its spin splittings have had only one test against measurement (Sakano et al., arXiv:1205.3005)."}, "notes": ["The bands, and so the gap, were made self-consistent with spin–orbit coupling, with no atom moved.", "The crystal has an inversion, which with time reversal keeps every level twofold, so no band's spins are split.", "Coordinates of k are in the reciprocal axes of the conventional cell.", "The remaining notes are on the crystal's structure and ground state.", "The gap in r²SCAN+rVV10 is typically 20 to 30% too narrow, by our tests."], "values": {"r²SCAN_gap_without_the_coupling_eV": 1.66, "r²SCAN_gap_with_the_coupling_eV": 1.65, "valence_top_at": "near k = (0.18, 0.41, 1)", "conduction_bottom_at": "zone-boundary point k = (0, 0, 1.5)", "valence_spin_splitting_meV": 0, "valence_spin_splitting_coefficient_α_eV_Å": 0, "conduction_spin_splitting_meV": 0, "conduction_spin_splitting_coefficient_α_eV_Å": 0}, "structure": {"cell": {"a": 6.313, "c": 21.737}, "sites": [["Cs", "6c", 0, 0, 0.4095], ["K", "3a", 0, 0, 0], ["Ag", "9d", 0.5, 0, 0.5], ["As", "6c", 0, 0, 0.2481]], "relaxed_in": "r²SCAN+rVV10", "starting_structure": "a calculated one, made by putting other elements into a structure from the Materials Project or the Crystallography Open Database and relaxing it with the learned potential PET-OMat"}, "ground_state": {"method": "r²SCAN+rVV10", "program": "dft", "energy_above_hull_meV_per_atom": 64, "magnetic_order": "none"}, "notes_on_the_results": {"notes": ["Without the coupling, neither edge is a threefold level that lies clear of the other bands, so no split-off energy is given."]}, "run_times": {"this_property": ["r²SCAN single point, 2 runs (8 atoms): 7 s (50 k-points) and 13 s (196 k-points) on 4 vCPUs (Intel Xeon).", "r²SCAN single point with band energies, 2 runs (8 atoms, 50 k-points): 14 s (bands at 49 k-points) and 14 s (bands at 35 k-points) on 4 vCPUs (Intel Xeon).", "r²SCAN+SOC single point with band energies (8 atoms, 50 k-points, with a search for the band edges over many further k-points): 14 s on 16 vCPUs (Intel Xeon).", "Together these used 6.9 vCPU-minutes."]}}